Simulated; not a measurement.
{"formula": "K2CuGa3Se6", "space_group": "C2/c", "property": "the gap in a hybrid whose share of exact exchange follows the crystal's screening", "method": {"name": "a dielectric-dependent hybrid, starting from the crystal as relaxed in r²SCAN+rVV10", "program": "dft", "run_in": "DD-r²SCANH with spin–orbit coupling", "in_general": "DD-r²SCANH is r²SCAN with a share 1/ε∞ of exact exchange at every range. Elements beyond Ni bring spin–orbit coupling, except beside some lanthanides. Zero-point motion, narrowing wide gaps by up to 1 eV, is omitted. Allowing for both, over 39 solids (Riemelmoser et al., 2026, Nat. Commun. 17, 8323) its mean error was 0.1 eV for gaps under 4.5 eV and 0.4 above. HSE06 rivals it only below 2 eV. The DFT code gives the permittivity and the levels, and our own scripts find the band edges among them.", "caveats": ["This hybrid has no fitted number, but its authors chose r²SCAN as its base by agreement with measured band gaps, and this crystal may have been among those compared."]}, "values": {"band_gap_by_DD-r²SCANH_in_eV": 2.8, "excess_of_the_least_direct_gap_over_the_band_gap_by_DD-r²SCANH_in_eV": 0, "electronic_permittivity_by_r²SCAN": 5.52}, "structure": {"cell": {"a": 10.986, "b": 11.01, "c": 20.649, "beta": 97.7}, "sites": [["K", "8f", 0.0861, 0.1924, 0.0811], ["K", "8f", 0.1706, 0.4331, 0.4187], ["Cu", "8f", 0.2505, 0.3129, 0.2501], ["Ga", "4e", 0, 0.0576, 0.25], ["Ga", "4e", 0, 0.5679, 0.25], ["Ga", "8f", 0.0336, 0.1874, 0.8817], ["Ga", "8f", 0.2173, 0.437, 0.6192], ["Se", "8f", 0.0867, 0.3003, 0.5484], ["Se", "8f", 0.1008, 0.4336, 0.1814], ["Se", "8f", 0.114, 0.0569, 0.6798], ["Se", "8f", 0.1349, 0.1922, 0.3186], ["Se", "8f", 0.1497, 0.3177, 0.82], ["Se", "8f", 0.1887, 0.0741, 0.9518]], "relaxed_in": "r²SCAN+rVV10", "starting_structure": "a measured one from the Crystallography Open Database"}, "notes_on_the_results": {"notes": ["The DFT code calculated the crystal as relaxed in r²SCAN+rVV10, with no atom moved, in the dielectric-dependent hybrid DD-r²SCANH, which here is r²SCAN with 18.1% exact exchange at every range.", "That share is the inverse of the electronic permittivity, which by perturbation theory in r²SCAN is 5.52, the mean of the principal values 4.92, 5.82 and 5.82.", "Band gap in DD-r²SCANH, with spin–orbit coupling: 2.80 eV, direct, at Γ. Without the coupling the band gap is 2.88 eV."]}, "run_times": {"this_calculation": ["r²SCAN DFPT permittivity and Born charges with their ground state (48 atoms, 16 k-points, further k-points of its own for the field's response): 14 min on 16 vCPUs (Intel Xeon).", "r²SCAN-based global hybrid single point with band energies (48 atoms, 9 k-points, bands at 1 k-point): 6.8 min on 32 vCPUs (AMD EPYC).", "r²SCAN+SOC single point with band energies (48 atoms, 9 k-points, with a search for the band edges over many further k-points): 92 s on 16 vCPUs (AMD EPYC).", "r²SCAN-based global hybrid+SOC single point (48 atoms, 9 k-points): 64 min on 32 vCPUs (AMD EPYC).", "Together these used 42 vCPU-hours."]}}